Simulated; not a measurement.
{"formula": "Tl2TcF6", "space_group": "P-3m1", "property": "relaxed structure and formation energy", "method": {"name": "r²SCAN", "program": "our DFT code", "known_error": "On oxides and halides in our tests, it missed measured formation enthalpies by 0.07 eV per atom and volumes by 1% on average. Its competing phases and elements may have used any of our builds. Put on one zero, their energies agreed within 0.13 meV per atom in nine of ten, but about one magnetic run in fifty ended in another state."}, "notes": ["A learned potential took the relaxation's first steps, and DFT finished it. No distortion of lower symmetry was looked for, except any that an order of spins or orbitals brings, so the crystal may be unstable against one.", "The values with spin–orbit coupling rest on a further run, with no atom moved and the spins started along c. All the others leave it out. In our tests on six compounds, our DFT code and VASP differed by 0.01 eV per atom on average in the coupling's effect on the formation energy.", "The hull is built from a list of measured and predicted phases of these elements, in the same method. Most of those were relaxed by a learned potential and then loosely by DFT, which in a few left the potential's cell as it was.", "In our tests the cohesive energies of 22 transition metals missed by 0.4 eV per atom on average, and a compound carries its elements' errors in proportion.", "Without spin–orbit coupling, which lowers free atoms of Tl, Pb, Bi and Po, the cohesive energy is too high.", "The density takes Tc's mass number as 98.", "The formation energy is relative to hcp Tl, hcp Tc and F₂ molecules.", "Our list of phases has no other structure of this formula, so none was compared.", "Technetium has no stable isotope, so this crystal is radioactive.", "Its gap is called direct or indirect in the zone of the magnetic cell, which is twice as large as the crystal's primitive cell and folds its bands.", "r²SCAN can choose the wrong magnetic order, or give one to a crystal that really has none."], "caution": "Some of these results are doubtful; see the notes after them.", "structure": {"cell": {"a": 5.991, "c": 4.772}, "sites": [["Tl", "2d", "1/3", "2/3", 0.3037], ["Tc", "1a", 0, 0, 0], ["F", "6i", 0.1565, 0.8435, 0.7754]], "relaxed_in": "r²SCAN", "before_relaxation": {"source": "a calculated one from the Open Quantum Materials Database", "space_group": "P-3m1", "cell": {"a": 5.852, "c": 4.669}, "sites": [["Tl", "2d", "1/3", "2/3", 0.3003], ["Tc", "1a", 0, 0, 0], ["F", "6i", 0.1619, 0.8381, 0.7698]]}}, "values": {"formation_energy_eV_per_atom": -2.334, "energy_above_hull_meV_per_atom": 0, "cohesive_energy_eV_per_atom": 4.08, "band_gap_eV": 2.76, "gap_is_direct": false, "least_direct_gap_eV": 2.82, "density_g_per_cm3": 6.95, "volume_Å3_per_atom": 16.48, "magnetic_order": "antiferromagnetic", "kind_of_order_is_decided_in_this_method": true, "net_moment_μB_per_formula_unit": 0.0, "formation_energy_with_spin_orbit_eV_per_atom": -2.288, "band_gap_with_spin_orbit_eV": 2.7, "dimensions_of_bonding": 3, "is_polar": false, "nearest_neighbours_Å": {"Tc–F": 1.95, "Tl–F": 2.9}, "neighbours": {"Tl": "12 F (3 at 2.90, 6 at 3.02 and 3 at 3.12 Å) [TlF₁₂ anticuboctahedron]", "Tc": "6 F at 1.95 Å [TcF₆ octahedron]", "F": "1 Tc at 1.95 Å and 4 Tl (1 at 2.90, 2 at 3.02 and 1 at 3.12 Å)"}, "shortest_distances_of_other_pairs_Å": {"Tl–Tc": 3.75, "Tl–Tl": 3.93}, "lowest_mixture_of_other_formulas": [{"formula": "Tl3TcF7", "space_group": "Cm", "share_of_atoms": 0.611, "formation_energy_eV_per_atom": -2.233, "structure_is_from": "Alexandria"}, {"formula": "TlTcF5", "space_group": "C2/c", "share_of_atoms": 0.389, "formation_energy_eV_per_atom": -2.345, "structure_is_from": "Alexandria"}], "energy_above_that_mixture_meV_per_atom": -58}, "notes_on_the_results": {"notes": ["The lowest orders that were compared lie within 1 meV per magnetic atom of each other, so in this method the crystal would order only below about 10 K, if at all, unless other pairs of spins couple more strongly.", "Through its 12 F, Tl shares faces with 8 Tl and 3 Tc, and corners with 6 Tl and 3 Tc. Through its 6 F, Tc shares faces with 6 Tl, and corners with 6 Tl.", "The relaxed crystal is itself among the listed phases, one from OQMD.", "Without a U, the gap in r²SCAN of a compound with moments on an open d shell can be several times too narrow."]}, "run_times": {"relaxation_and_ground_state": ["The learned potential PET-MAD, first guess at the structure, which DFT may not use (9 atoms): 13 s on 4 vCPUs (AMD EPYC).", "Our DFT code, r²SCAN single point, 6 runs: from 7 s (9 atoms, 80 k-points, spin-polarised) to 17 s (18 atoms, 24 k-points, spin-polarised, light settings) on 4 vCPUs, summing to 59 s.", "Our DFT code, r²SCAN relaxation (9 atoms, 80 k-points, spin-polarised, 6 steps): 14 s on 4 vCPUs (AMD EPYC).", "Our DFT code, r²SCAN relaxation, 2 runs (spin-polarised, 2 steps): 9 s (9 atoms, 384 k-points) and 21 s (18 atoms, 192 k-points) on 16 vCPUs (AMD EPYC).", "Our DFT code, r²SCAN single point with band energies, 2 runs (18 atoms, 192 k-points, spin-polarised): 24 s (bands at 83 k-points) and 26 s (bands at 67 k-points) on 16 vCPUs.", "Our DFT code, r²SCAN single point with band energies (18 atoms, 24 k-points, bands at 10 k-points, spin-polarised): 17 s on 4 vCPUs (AMD EPYC).", "Our DFT code, r²SCAN+SOC single point with band energies (18 atoms, 24 k-points, bands at 10 k-points): 20 s on 16 vCPUs (AMD EPYC).", "Together these used 34 vCPU-minutes."]}}